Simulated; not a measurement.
{"formula": "RaSrBiI", "space_group": "R3m", "property": "orbital make-up of the electronic states", "method": {"name": "r²SCAN+rVV10, with Löwdin's projections of the states", "program": "our DFT code", "known_error": "In our tests on 61 crystals, our DFT code and VASP agreed within 0.05 eV on a centre and 1 point on a share nine times in ten, but another choice of orbitals often changes a share by 10 to 60% of itself, and typically moves a centre by 0.1 eV, or by 0.3 for an early metal's d and 0.7 for a metal's p."}, "notes": ["Our DFT code projects the states on free atoms' orbitals, made orthogonal by Löwdin's method, and our own script averages over energy, so counts and shares are approximate.", "A shell's centre is the mean energy of the middle 80% of its filled states, over all its element's atoms, and its marks are the means around their 10% and 90% points. Its count includes its share of the bonds, so a formally empty shell has one too.", "Energies are from the valence-band top, and states are counted down to −17 eV. A shell may have gaps between its marks, so its centre is a mean and needn't be a level. Weight in a distant band can pull a mark far out, and the centre too.", "The shares of the highest filled and the lowest empty state are means over any states that are degenerate with them. Those within 0.3 eV can differ, since a flatter band nearby can outweigh that state.", "The rest of the states lies in shells that aren't named, such as most elements' outer s, or in no orbital, as between the atoms. Most metals' empty p shells aren't projected on, so their neighbours' counts and shares take in part of that weight.", "The empty d shells of Ra and Sr are projected on for the shares, and not for the counts.", "The d shells of Ra and Sr are wide enough to take in part of the neighbours' states, so their weight in the filled states can be too high.", "These states are calculated without spin–orbit coupling, which would split Bi 6p and I 5p.", "The remaining notes are on the crystal's structure and ground state.", "Nearly all the compounds of Ra from which the hull is built are copies of like elements' compounds, so a missing competing phase is likelier than usual.", "Without spin–orbit coupling, the gap in r²SCAN+rVV10 of a compound of Pb, Bi or Po can be far wider than the real one, as it is in PbTe and Bi₂Te₃.", "With spin–orbit coupling a gap in r²SCAN+rVV10 is usually too narrow, so it needn't be nearer the real one than the gap without."], "structure": {"cell": {"a": 5.068, "c": 24.359}, "sites": [["Ra", "3a", 0, 0, 0], ["Sr", "3a", 0, 0, 0.4794], ["Bi", "3a", 0, 0, 0.7473], ["I", "3a", 0, 0, 0.2341]], "relaxed_in": "r²SCAN+rVV10", "starting_structure": "a guess, made by putting other elements into another crystal's structure, with its cell estimated from like compounds, by learned potentials and a fit to DFT's volumes"}, "values": {"filled_shells": {"Bi 6s": {"electrons_per_atom": 1.8, "centre_eV": -9.09, "lower_mark_eV": -9.9, "upper_mark_eV": -9.0}, "Bi 6p": {"electrons_per_atom": 5.0, "centre_eV": -0.58, "lower_mark_eV": -1.3, "upper_mark_eV": -0.2}, "I 5p": {"electrons_per_atom": 5.7, "centre_eV": -3.94, "lower_mark_eV": -4.3, "upper_mark_eV": -3.7}}, "shares_within_0.3_eV_of_the_valence_band_top_percent": {"Bi 6p": 68, "Sr 4d": 14, "Ra 6d": 14, "I 5p": 1, "the rest": 3}, "shares_within_0.3_eV_of_the_conduction_band_bottom_percent": {"Ra 6d": 53, "Sr 4d": 36, "Bi 6p": 2, "I 5p": 1, "the rest": 7}, "shares_of_the_highest_filled_state_percent": {"Bi 6p": 67, "Sr 4d": 15, "Ra 6d": 13, "I 5p": 4, "the rest": 2}, "shares_of_the_lowest_empty_state_percent": {"Ra 6d": 56, "Sr 4d": 39, "the rest": 5}}, "ground_state": {"method": "r²SCAN+rVV10", "program": "our DFT code", "energy_above_hull_meV_per_atom": 27, "magnetic_order": "none"}, "run_times": {"this_property": ["Our DFT code, r²SCAN+rVV10 single point with density of states, 2 runs (4 atoms, 6×6×6 k-mesh, 13×13×13 k-mesh for the density of states): 34 to 36 s each on 16 vCPUs (Intel Xeon).", "Of these, the runs added for the analysis of the shells (methods run: r²SCAN+rVV10) used 9.6 vCPU-minutes.", "Of these, the runs added for the analysis of the band edges (methods run: r²SCAN+rVV10) used 9.1 vCPU-minutes.", "A calculation may also rest on runs that weren't added for it."]}}